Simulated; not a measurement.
{"material": "amorphous Al₀.₆Sc₀.₄O₁.₅ on GaSb", "family": "amorphous insulators on silicon, germanium and other cubic channels", "design": {"channel": "GaSb", "host": "Al", "guest": "Sc", "share": 0.4, "nitrogen": 0}, "what": "band alignment of amorphous Al₀.₆Sc₀.₄O₁.₅ and GaSb(001), as the mean of 10 stacks", "method": "A stack is periodic, with two abrupt interfaces on GaSb(001), and has no native oxide, interlayer or hydrogen. No fixed charge is added. Both of the channel's faces end in Ga. The insulator has just enough extra anions to take the electrons of the faces' cut bonds. The insulator was melted and quenched between the faces by the learned potential PET-MAD, with every mass set to 25 u, under restraints that keep the channel whole, its back bonds free of anions, the anions apart and the film unpolarised. Then r²SCAN relaxed it for up to about eight steps at one k-point, with the channel's inner planes held, and lined up the two sides by the potentials at their atoms. The insulator's edges are medians over 6 cells of the glass alone, which PET-MAD quenched and r²SCAN relaxed. They are from PBE0 with 1/ε∞ of exact exchange, in one snapshot of PET-MAD's zero-point and 300 K vibrations. The channel's edges are HSE06's at r²SCAN's lattice, with the valence edge raised as spin–orbit coupling raises r²SCAN's. The code is our DFT code, but for the channel's lattice and spin–orbit shift and the glass's ε∞, which are VASP's. VASP is version 6.6.1, in our patched build r9 for the channel, and our patched build r10 for the permittivity. Stacks and cells of the glass are tested by their structures, with limits of our own, and those that fail are left out of the means. A stack fails if no chain of bonds leads through its insulator, if it holds a molecule of N₂, or if it partly crystallised. A cell of the glass fails for either of the last two reasons, and also counts as partly crystallised if neighbouring cations' bond-order vectors q₆ overlap by over 0.5 on average. One with a bond between two anions is also run in r²SCAN on 2×2×2 k-points, and fails unless it has a gap of at least 0.5 eV there. Any that fail several tests are counted under only one. The method's own check against measurements was made without these tests. PET-MAD gives forces in two ways, as the gradient of its energy and by a quicker direct prediction, which needn't agree with it. The glass alone was quenched with the gradient. The stacks, and the glasses in the method's own check against measurements, were quenched with the direct forces. On average, the middles of the stacks' films are 91% as dense as the glass. The optical permittivity is from r²SCAN in VASP.", "check_against_measurements": {"summary": "This method failed its check, against internal photoemission from one group on 12 channels and photoemission from seven groups on silicon. Between channels, a change in the insulator's conduction edge over the channel's valence edge was 0.68 eV off (root mean square), where 0.5 was allowed and predicting no change gives 0.70. A change of insulator was 0.69 eV off for electrons, against 0.64, and 0.87 for holes, against 0.92. Without silica, both were about twice as far off as predicting no change. Against internal photoemission, the conduction edges of insulators other than silica lay 0.5 eV too low on silicon, on average, and 0.5 eV too high on germanium. Barriers for holes were 0.7 eV too high on average, and Al₂O₃'s and HfO₂'s on silicon 0.9 to 2.3 eV too high. Nine of the alloy channels weren't compared, SiGe among them. The channel's gap, which the barrier for electrons subtracts, is unchecked, as are the density, the permittivity and the bonds.", "properties": {}}, "caveats": ["The potential feels no long-range field, and it sets where the ions near the interface end up, and so the interface's dipole. Melting eight pairs again in r²SCAN moved their mean barriers by up to 0.7 eV, and the standard errors leave that out.", "A stack has a gap if r²SCAN gives it over 0.3 eV at its one k-point. The others are averaged in, and the mean is unsound if they are the majority.", "By our own rule, a cell is partly crystallised if its cations' strongest Bragg peak is over half a perfect crystal's. Glassy ones have 0.15 to 0.4 of it, and some lie between.", "The hybrid's gaps of these glasses can miss those of real films by about 2 eV either way. Silica's is 9.9 eV against a measured 8.9 (Afanas'ev and Stesmans, 2000)."], "against_photoemission": "This very pair wasn't compared. In the check's Al₂O₃ on GaSb, the insulator's conduction edge over the channel's valence edge is within 0.1 eV of one group's measured value, and the barrier for holes is 1.14 eV above what follows from that group's gap of the insulator. This design may miss by another amount.", "percent_of_stacks_with_a_gap": 100.0, "channel_gap_ev": 0.516, "values": {"electron_barrier_ev": 2.321, "hole_barrier_ev": 3.847, "insulator_gap_ev": 6.684, "density_g_cm3": 3.272, "optical_permittivity": 3.285}, "standard_errors_of_sampling": {"electron_barrier_ev": 0.12, "hole_barrier_ev": 0.124, "insulator_gap_ev": 0.047, "density_g_cm3": 0.029, "optical_permittivity": 0.017}, "standard_deviation_between_stacks_ev": 0.371, "with_the_glass_edges_from": {"r2scan": {"electron_barrier_ev": 1.587, "hole_barrier_ev": 2.479}, "hse06": {"electron_barrier_ev": 1.92, "hole_barrier_ev": 3.257}, "dielectric_dependent_pbe0_at_rest": {"electron_barrier_ev": 2.442, "hole_barrier_ev": 3.998}}, "tests_of_the_structures": {"stacks": {"calculated": 10, "passed": 10}, "cells_of_the_glass": {"calculated": 6, "passed": 6}}, "definitions": "The barrier for holes is the channel's valence edge less the insulator's, and that for electrons is the insulator's conduction edge less the channel's. By our own rule, the glass's valence edge passes over one filled level for every 20 anions, which in oxides usually puts it 0.2 to 0.7 eV under the highest, and with nitrogen can put it further. Its conduction edge passes over up to as many empty levels that are spread over fewer than ten atoms.", "run_times": ["r²SCAN and HSE06 on the channel's crystal in our DFT code (8 atoms): 64 s on 16 vCPUs (AMD EPYC).", "melt and quench of the insulator on the channel with PET-MAD, 10 runs (275 atoms): 734 to 2,001 s each on 16 vCPUs (AMD EPYC, Intel Xeon).", "r²SCAN relaxation of the stack in our DFT code, 10 runs (275 atoms): 296 to 465 s each on 16 vCPUs (AMD EPYC, Intel Xeon).", "melt, quench and vibrations of the glass with PET-MAD, on its energy's gradient, 6 runs (120 atoms): 4,727 to 6,470 s each on 4 vCPUs (AMD EPYC).", "r²SCAN relaxation of the glass in our DFT code, 6 runs (120 atoms): 96 to 236 s each on 16 vCPUs (AMD EPYC, Intel Xeon).", "levels of the glass in our DFT code, once with HSE06 and twice with dielectric-dependent PBE0, 6 runs (120 atoms): 203 to 585 s each on 16 vCPUs (AMD EPYC, Intel Xeon)."]}